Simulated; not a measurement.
{"material": "A free film of polar orthorhombic (Pca2₁) Hf0.5Zr0.5O2 with (100) faces, 6 layers of cations thick, in a 1×2 cell, at its crystal's own lattice, bare, doped with 1 × (1 Ta for Hf and 1 N for O) in the cell", "series": ["A free film of polar orthorhombic (Pca2₁) Hf0.5Zr0.5O2 with (100) faces, 6 layers of cations thick, in a 1×2 cell, at its crystal's own lattice, bare, doped with 1 × (a dopant's neutral group) in the cell. What changes is the dopant.", "A free film of Hf0.5Zr0.5O2, 6 layers of cations thick, with 4 in each, at its crystal's own lattice, doped with 1 × (1 Ta for Hf and 1 N for O) in the cell. What changes is the phase and its face.", "A free film of a compound in the phase polar orthorhombic (Pca2₁) with (100) faces, 6 layers of cations thick, in a 1×2 cell, at its crystal's own lattice, bare, doped with 1 × (1 Ta for the host's cation and 1 N for O) in the cell. What changes is the compound."], "method": "Plane-wave PAW DFT in VASP 6.6.1, with static nuclei and a 600 eV cutoff, on a neutral periodic film of Zr12Hf11TaO47N with 14 Å of vacuum and a dipole correction. It was cut from the crystal's r²SCAN+rVV10 structure (indexed on a cell of 5.248, 5.039 and 5.061 Å at 90.0°, 90.2° and 90.0°), with a face of 5.039 × 10.123 Å at 90.0°. Hf and Zr fill alternate planes, which cross the film. Energies are on a 2×1 k-mesh that is shifted off Γ. Levels are on a 2×1 one with Γ, which can miss a band's edge, and so are HSE06's energies, as differences from r²SCAN+rVV10's. One-shot HSE06 is HSE06's energy and levels on r²SCAN+rVV10's orbitals, without self-consistency. There is no vibrational energy, substrate or electrode. The cell has 24 cation sites, 4 in each layer, so the dopants aren't dilute. At each depth the learned potential PET-MAD, with an electrostatic term of ours, searched their sites and surroundings, from the undoped film's r²SCAN+rVV10 structure. The dopants stay in the named layers of cations, or for an anion beside them, and anything that only balances their charge may lie about a layer further. The middle is only 2 layers under a face's, so it isn't the bulk. It is both central layers, which dopants may share, so the sign of the vacuum's step there can depend on which the search took. A dopant may also take a Zr's place, and that Zr then takes a nearby Hf's in its layer. r²SCAN+rVV10 relaxed the lowest few, with every atom free and steps from PET-MAD, and the other functionals' values are single points on the lowest that keeps the phase, or failing that the lowest. For the solution energy the undoped film takes up 1 cation of monoclinic TaON and gives off 1 cation of monoclinic HfO2. By our own mark, a doped film keeps its phase if the bonds of the half of its cations that lie furthest from the dopants are, as vectors, within 0.16 Å of the undoped film's on average.", "known_errors": ["r²SCAN+rVV10's segregation energies, against 4 estimated from annealed surfaces (Y in ZrO2 and Al2O3, Ca in MgO and Mg in Al2O3): 143% off on average (our mark is 50%), and 3 are too large in size; 4 of 4 have the right sign. This missed our marks. Their trends across dopants, and the solution energies, are unchecked.", "The crystals' ionisation energies in HSE06, one-shot or self-consistent, against 9 from photoemission on oxides and GaN: 7% off on average (our mark is 10%), and 3 are too large in size; the changes between them are 71% off (mark 50%), and 24 of 27 go the right way. This missed our marks.", "A search with twice the effort, from another seed, found a lower form, by over 0.05 eV a cell, in 3 of 35 of the dopants' depths that keep their phase. The largest gain was 1.05 eV a cell, or 70% of their mean solution energy.", "In PBEsol, Quantum ESPRESSO's energies for each area differ from VASP's by 1.1% on average, in 82 of our bare films.", "On average over the 306 of our bare Hf0.5Zr0.5O2 films that had both, one-shot HSE06 differs from self-consistent HSE06 by 0.2% in the energy for each area, +0.05 eV (+0.6%) in the ionisation energy and +0.13 eV (+2.4%) in the gap.", "A dopant's own empty level may be further off. One-shot gaps are wider than self-consistent ones by 10% in TiO2, 32% in CeO2, and within 5% of them in our other compounds that had both.", "A doped film often has several nearly tied forms, and which is lowest can change the vacuum's step by 1 eV, or as much as its whole size."], "doubts": ["Some of these results are doubtful; see the notes after them."], "thickness_at_the_crystal's_density_nm": 1.57, "segregation_energy_eV_per_Ta": {"about": "The film's energy with the dopants there, over that with them in its middle.", "in the top layer": {"r²SCAN+rVV10": -0.7, "r²SCAN": -0.694, "PBEsol": -0.649, "LDA": -0.675, "one-shot HSE06": -0.683, "methods_agree_on_the_sign": "yes"}, "in the second layer": {"r²SCAN+rVV10": -0.153, "r²SCAN": -0.161, "PBEsol": -0.139, "LDA": -0.129, "one-shot HSE06": -0.187, "methods_agree_on_the_sign": "yes"}}, "about_the_edges": "Against the vacuum beside each face. The film's own edges are its last filled and first empty levels, wherever in the film they lie.", "the_undoped_film's_own_edges_eV": {"r²SCAN+rVV10": {"top": {"ionisation_energy": 7.39, "electron_affinity": 3.5}, "bottom": {"ionisation_energy": 7.58, "electron_affinity": 3.69}, "gap": 3.89}, "one-shot HSE06": {"top": {"ionisation_energy": 8.16, "electron_affinity": 3.04}, "bottom": {"ionisation_energy": 8.35, "electron_affinity": 3.23}, "gap": 5.12}}, "about_the_sites": "Coordinations are Hoppe's effective ones, with their weighted bond lengths, and charges are Bader's.", "with_the_dopants": {"in the top layer": {"search": "PET-MAD relaxed 574 starts, of which 10 left the phase, and r²SCAN+rVV10 relaxed 4. Of PET-MAD's starts, 2 came from the forms that like dopants or hosts take. The others ended -0.21 (out of the phase), +0.03 and +0.20 eV from this one.", "r²SCAN+rVV10_change_in_the_bonds_far_from_them_A": 0.01, "that_change_in_each_layer_from_the_top_A": [0.1, 0.07, 0.03, 0.01, 0.01, 0.0], "solution_energy_eV_per_Ta": {"r²SCAN+rVV10": -0.173, "r²SCAN": -0.204, "PBEsol": -0.107, "LDA": -0.054, "one-shot HSE06": -0.162, "methods_agree_on_the_sign": "yes"}, "change_from_the_undoped_film_in_the_top's_vacuum_over_the_bottom's_eV": {"r²SCAN+rVV10": -0.25, "r²SCAN": -0.25, "PBEsol": -0.23, "LDA": -0.23}, "the_film's_own_edges_eV": {"r²SCAN+rVV10": {"top": {"ionisation_energy": 7.14, "electron_affinity": 3.7}, "bottom": {"ionisation_energy": 7.58, "electron_affinity": 4.14}, "gap": 3.45}, "one-shot HSE06": {"top": {"ionisation_energy": 7.92, "electron_affinity": 3.25}, "bottom": {"ionisation_energy": 8.36, "electron_affinity": 3.69}, "gap": 4.66}}, "r²SCAN+rVV10_sites": [{"what": "Ta", "depth_under_the_top_layer_A": -0.01, "coordination": 4.2, "bond_A": 1.915, "bader_charge_e": 2.73}, {"what": "N", "depth_under_the_top_layer_A": 1.04, "distances_to_those_before_A": [1.91], "as": "1 N on 4 cations at 2.17 Å, -1.62 e"}]}, "in the second layer": {"search": "PET-MAD relaxed 573 starts, of which 92 left the phase, and r²SCAN+rVV10 relaxed 4. Of PET-MAD's starts, 1 came from the forms that like dopants or hosts take. The others ended -0.33 (out of the phase), +0.04 and +0.04 eV from this one.", "r²SCAN+rVV10_change_in_the_bonds_far_from_them_A": 0.01, "that_change_in_each_layer_from_the_top_A": [0.09, 0.13, 0.05, 0.01, 0.01, 0.0], "solution_energy_eV_per_Ta": {"r²SCAN+rVV10": 0.374, "r²SCAN": 0.329, "PBEsol": 0.403, "LDA": 0.491, "one-shot HSE06": 0.335, "methods_agree_on_the_sign": "yes"}, "change_from_the_undoped_film_in_the_top's_vacuum_over_the_bottom's_eV": {"r²SCAN+rVV10": -0.07, "r²SCAN": -0.07, "PBEsol": -0.07, "LDA": -0.07}, "the_film's_own_edges_eV": {"r²SCAN+rVV10": {"top": {"ionisation_energy": 7.32, "electron_affinity": 3.54}, "bottom": {"ionisation_energy": 7.58, "electron_affinity": 3.81}, "gap": 3.78}, "one-shot HSE06": {"top": {"ionisation_energy": 8.09, "electron_affinity": 3.05}, "bottom": {"ionisation_energy": 8.36, "electron_affinity": 3.32}, "gap": 5.04}}, "r²SCAN+rVV10_sites": [{"what": "Ta", "depth_under_the_top_layer_A": 2.97, "coordination": 5.4, "bond_A": 1.995, "bader_charge_e": 2.85}, {"what": "N", "depth_under_the_top_layer_A": 3.73, "distances_to_those_before_A": [1.94], "as": "1 N on 4 cations at 2.18 Å, -1.62 e"}]}, "in the middle": {"search": "PET-MAD relaxed 642 starts, of which 215 left the phase, and r²SCAN+rVV10 relaxed 6. Of PET-MAD's starts, 2 came from the forms that like dopants or hosts take. The others ended -0.37 (out of the phase), +0.00, +0.00, +0.01 and +0.04 eV from this one.", "r²SCAN+rVV10_change_in_the_bonds_far_from_them_A": 0.02, "that_change_in_each_layer_from_the_top_A": [0.01, 0.02, 0.05, 0.08, 0.05, 0.03], "solution_energy_eV_per_Ta": {"r²SCAN+rVV10": 0.527, "r²SCAN": 0.49, "PBEsol": 0.542, "LDA": 0.62, "one-shot HSE06": 0.522, "methods_agree_on_the_sign": "yes"}, "change_from_the_undoped_film_in_the_top's_vacuum_over_the_bottom's_eV": {"r²SCAN+rVV10": 0.1, "r²SCAN": 0.1, "PBEsol": 0.1, "LDA": 0.1}, "the_film's_own_edges_eV": {"r²SCAN+rVV10": {"top": {"ionisation_energy": 7.48, "electron_affinity": 3.56}, "bottom": {"ionisation_energy": 7.58, "electron_affinity": 3.65}, "gap": 3.92}, "one-shot HSE06": {"top": {"ionisation_energy": 8.16, "electron_affinity": 3.06}, "bottom": {"ionisation_energy": 8.26, "electron_affinity": 3.15}, "gap": 5.1}}, "r²SCAN+rVV10_sites": [{"what": "Ta", "depth_under_the_top_layer_A": 7.72, "coordination": 5.6, "bond_A": 2.02, "bader_charge_e": 2.86}, {"what": "N", "depth_under_the_top_layer_A": 6.83, "distances_to_those_before_A": [1.95], "as": "1 N on 4 cations at 2.15 Å, -1.61 e"}]}}, "r²SCAN+rVV10_structure_with_the_dopants_in_the_top_layer": {"cell_A": [[5.039, 0.0, 0.0], [0.0, 10.123, 0.0], [0.0, 0.0, 29.3]], "fractional_positions": {"O": "0.4901 0.4725 0.7611; 0.4928 0.9982 0.7591; 0.0142 0.7457 0.7543; 0.0256 0.2309 0.7529; 0.9533 0.5136 0.6997; 0.9768 0.0133 0.6966; 0.4907 0.7282 0.6945; 0.4734 0.4853 0.6731; 0.4898 0.9756 0.6718; 0.9527 0.7713 0.6623; 0.9414 0.2755 0.6601; 0.0604 0.5317 0.6098; 0.0578 0.0332 0.6082; 0.5280 0.7339 0.5984; 0.5343 0.2333 0.5946; 0.5371 0.4857 0.5850; 0.5299 0.9863 0.5836; 0.0598 0.7816 0.5699; 0.0664 0.2837 0.5692; 0.9418 0.5360 0.5193; 0.9391 0.0352 0.5186; 0.4661 0.7352 0.5063; 0.4672 0.2356 0.5046; 0.4674 0.4872 0.4950; 0.4662 0.9874 0.4942; 0.9342 0.7851 0.4793; 0.9365 0.2843 0.4792; 0.0577 0.5359 0.4290; 0.0575 0.0354 0.4284; 0.5310 0.7366 0.4164; 0.5325 0.2369 0.4156; 0.5304 0.4881 0.4033; 0.5297 0.9882 0.4030; 0.0609 0.7826 0.3896; 0.0618 0.2829 0.3895; 0.9524 0.5289 0.3376; 0.9525 0.0286 0.3373; 0.4803 0.7362 0.3280; 0.4804 0.2363 0.3276; 0.4775 0.4870 0.3086; 0.4776 0.9871 0.3084; 0.9578 0.7706 0.2998; 0.9583 0.2703 0.2998; 0.9970 0.5019 0.2445; 0.9970 0.0018 0.2443; 0.4922 0.7334 0.2391; 0.4926 0.2337 0.2389", "Hf": "0.2619 0.5996 0.7284; 0.7384 0.6069 0.6407; 0.7285 0.1107 0.6393; 0.2673 0.6085 0.5512; 0.2657 0.1104 0.5491; 0.7340 0.6116 0.4604; 0.7333 0.1115 0.4595; 0.2632 0.6135 0.3695; 0.2631 0.1137 0.3691; 0.7391 0.6180 0.2772; 0.7391 0.1181 0.2769", "Ta": "0.2637 0.1075 0.7251", "Zr": "0.7541 0.8602 0.7228; 0.7358 0.3561 0.7224; 0.2655 0.3563 0.6308; 0.2544 0.8631 0.6296; 0.7358 0.8612 0.5395; 0.7379 0.3607 0.5394; 0.2622 0.8615 0.4495; 0.2644 0.3617 0.4494; 0.7399 0.8632 0.3593; 0.7395 0.3630 0.3593; 0.2544 0.3627 0.2696; 0.2536 0.8628 0.2695", "N": "0.4701 0.2270 0.6892"}}, "notes_on_the_results": {"doubts": ["The film with the dopants in the top layer is only metastable. Another, in which the bonds far from them change by 0.44 Å, lies 0.21 eV a cell lower in r²SCAN+rVV10. No barrier towards the lower film was calculated, so this one may only rest on a shoulder on the way there.", "The film with the dopants in the second layer is only metastable. Another, in which the bonds far from them change by 0.42 Å, lies 0.33 eV a cell lower in r²SCAN+rVV10. No barrier towards the lower film was calculated, so this one may only rest on a shoulder on the way there.", "The film with the dopants in the middle is only metastable. Another, in which the bonds far from them change by 0.30 Å, lies 0.37 eV a cell lower in r²SCAN+rVV10. No barrier towards the lower film was calculated, so this one may only rest on a shoulder on the way there.", "The undoped film may have such a lower form too, whether or not its own record has found one, so this doesn't show that the dopants cause it."]}, "run_times": ["a crystal's r²SCAN+rVV10 relaxation in VASP, with steps from PET-MAD, 2 runs (12 atoms): 281 to 473 s each on 16 vCPUs (AMD EPYC, Intel Xeon).", "a search of the faces with the learned potential PET-MAD, 4 runs (36 to 72 atoms): 195 to 496 s each on 16 vCPUs (AMD EPYC, Intel Xeon).", "a film's r²SCAN+rVV10 relaxation in VASP, with steps from PET-MAD, 18 runs (36 to 72 atoms): 670 to 1,683 s each on 16 vCPUs (AMD EPYC, Intel Xeon).", "a search of the dopants' sites with the learned potential PET-MAD, 12 runs (72 atoms): 189 to 522 s each on 32 vCPUs (AMD EPYC, Intel Xeon).", "a search of the dopants' sites with the learned potential PET-MAD, 3 runs (72 atoms): 33 to 108 s each on 8 vCPUs (AMD EPYC).", "a film's single points in VASP, in r²SCAN+rVV10, r²SCAN, PBEsol and the LDA, with Bader's charges by critic2, 4 runs (72 atoms): 1,524 to 1,734 s each on 16 vCPUs (AMD EPYC).", "a film's one-shot HSE06 single point in VASP, after one in r²SCAN+rVV10, 4 runs (72 atoms): 1,021 to 1,272 s each on 16 vCPUs (AMD EPYC).", "a crystal's single points in VASP, in r²SCAN+rVV10, r²SCAN, PBEsol and the LDA, with Bader's charges by critic2, 2 runs (12 to 24 atoms): 302 s each on 8 vCPUs (AMD EPYC).", "a crystal's one-shot HSE06 single point in VASP, after one in r²SCAN+rVV10 (24 atoms): 170 s on 16 vCPUs (AMD EPYC).", "a crystal's r²SCAN+rVV10 relaxation in VASP, with steps from PET-MAD (12 atoms): 499 s on 8 vCPUs (AMD EPYC).", "a crystal's one-shot HSE06 single point in VASP, after one in r²SCAN+rVV10, 2 runs (12 atoms): 135 to 154 s each on 8 vCPUs (AMD EPYC).", "a crystal's single points in VASP, in r²SCAN+rVV10, r²SCAN, PBEsol and the LDA, with Bader's charges by critic2 (12 atoms): 176 s on 16 vCPUs (AMD EPYC)."]}